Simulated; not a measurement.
{"formula": "LaSe2F", "space_group": "C2/m", "property": "band gap", "method": {"name": "HSE06, without phonons or spin–orbit coupling, but for the values that name the coupling", "program": "dft", "known_error": "In our tests on 150 semiconductors to which it gave 1 to 4 eV, HSE06 missed the measured gap by 0.3 eV on average, and was up to about 1 eV too narrow in ionic ones."}, "notes": ["HSE06's band edges were sought on its k-mesh, at points where the ground state's bands lie at or near their edges, and where its own levels pointed to a narrower gap. So a place that symmetry doesn't fix is usually taken from those bands, and is only rough.", "Coordinates of k are in the reciprocal axes of the conventional cell."], "values": {"band_gap_eV": 1.11, "gap_type": "indirect", "valence_top_at": "near k = (0.33, 0, −0.12)", "conduction_bottom_at": "zone-boundary point k = (1, 0, 0)", "least_direct_gap_eV": 1.32, "least_direct_gap_at": "zone-boundary point k = (1, 0, 0)", "band_gap_with_spin_orbit_eV": 1.1}, "structure": {"cell": {"a": 10.972, "b": 4.119, "c": 9.624, "beta": 122.45}, "sites": [["La", "4i", 0.1225, 0, 0.2827], ["Se", "4i", 0.3825, 0, 0.9796], ["Se", "4i", 0.4422, 0, 0.353], ["F", "4i", 0.2506, 0, 0.582]], "relaxed_in": "r²SCAN", "starting_structure": "a calculated one from the Alexandria database"}, "ground_state": {"method": "r²SCAN", "program": "dft", "energy_above_hull_meV_per_atom": 74, "band_gap_eV": 0.58, "magnetic_order": "none"}, "notes_on_the_results": {"notes": ["The gap with spin–orbit coupling is HSE06's, less the 0.01 eV that the coupling takes from the gap in r²SCAN on this structure."]}, "run_times": {"this_property": ["HSE06 single point with band energies (8 atoms, 100 k-points, bands at 2 k-points): 37 s on 16 vCPUs (Intel Xeon).", "r²SCAN+SOC single point with band energies (8 atoms, 80 k-points, with a search for the band edges over many further k-points): 20 s on 16 vCPUs (Intel Xeon).", "Together these used 15 vCPU-minutes.", "Of these, the runs added for a study of the band edges with spin–orbit coupling (methods run: r²SCAN+SOC) used 5.3 vCPU-minutes.", "A calculation may also rest on runs that weren't added for it."]}}